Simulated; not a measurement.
{"what": "Modifying a surface, as before an etch: O replaced by 2 F, on fluorinated rutile GeO₂(110), with 5.6 terminal F and 5.6 bridging F per nm²", "coverage": "3 exchanges in the cell, which is 2.8 per nm², or 1/2 for each (1×1) cell of the unreconstructed face", "series": "The coverage changes, through 1, 2, 3, 4 and 6 in the cell.", "method": "Plane-wave PAW DFT in our DFT code, with a smooth cutoff centred on 570 eV, a Γ-centred 2×2 mesh, a dipole correction, and Gaussian smearing of 0.02 eV, extrapolated to zero. Slabs and gases were relaxed in r²SCAN+rVV10. RPBE, rev-vdW-DF2 and HSE06 are single points on the r²SCAN+rVV10 structures and lattice, and of those only rev-vdW-DF2 has dispersion. The cell keeps the untreated lattice, so a modified layer can be strained. Energies have no zero-point, thermal or spin–orbit terms, and none is a barrier. Each slab's energy had a search for lower electronic states, spin-polarised ones included (a lighter one in HSE06). Each gas is the lowest of a few shapes, in each functional's own lowest spin, which needn't be the measured ground state.", "starting_surface": "F₂₄Ge₄₈O₈₄, over 107.1 Å². The slab was cut from the bulk crystal, with 4 trilayers, of which the lowest 2 are held. Some of the top layer's O were each exchanged for two F, at places that were sought with the learned potential PET-MAD and ranked in r²SCAN+rVV10. Its back has the same ending, which is held too. Binding on this face changes with the number of layers. On the bare slab, split water is bound about 0.1 eV (7%) more weakly than with five or six.", "search": "Basin hopping with short anneals, on the learned potentials PET-MAD-XS and PET-MAD-S (1.6), which have no spin, tried 8,160 structures, with the added atoms on the surface, in its bonds and beneath it. From the lowest, 400 more were tried on another learned potential. The lowest structures from other starting surfaces and at a neighbouring coverage (after a further search) were also tried here, first on a learned potential. The structure shown was missed by this coverage's own search, and taken from a slab with the same free atoms, which had been reached from another starting surface. The surface's own atoms could move, but none was added or lost beyond the exchange, which fixes only the net composition. A structure didn't count if a molecule had come off, if two like added atoms had bonded, if one lay among the held atoms, or if it stood over 6 Å above the starting top. DFT calculated 21 of them and relaxed 15, with PET-MAD-S choosing the optimiser's steps. The lowest in this cell needn't be the real surface's form, nor one that it can reach.", "known_errors": "This surface's values haven't been checked against measurements. On elemental metals, r²SCAN+rVV10 overbound 14 measured adatoms by a mean 12% of their bonds (0.41 eV), and RPBE erred by 5%. Against nine measured enthalpies of reactions among main-group gases, the bare electronic energies were off by a mean 2% (0.16 eV) in r²SCAN+rVV10, 8% in RPBE, 5% in rev-vdW-DF2 and 2% in HSE06. Against four of tungsten's fluorides, which also lack spin–orbit coupling, r²SCAN+rVV10 overbound by a mean 7% (0.9 eV). Removal energies haven't been checked against measurements, and aren't etch rates. They can jump by several eV between coverages, with how well the hole heals. Of about 1,600 whose remaining atoms another calculation also reached, a fifth were over 10% lower with the rest in its lowest known form. RPBE's removal energies can be far below the others'. In one test each on Si, TiN and HfO₂, relaxing the slabs in RPBE at its own volume raised them by 1, 5 and 19% (up to 0.65 eV), which closed under a fifth of that difference. A second search, twice as hard and from another seed, ended over 0.05 eV a cell above or below the first in 3 of 78 plain overlayers, and in 33 of 76 rebuilt layers. Those 33 differed by a median 3% of the mean reaction energy (0.04 eV), and four by over 10%. On the same structures and one k-point, VASP differed from our DFT code by a mean 0.7% in both 173 reaction energies (0.01 eV) and 100 removal energies (0.03 eV). Lower structures can still have been missed. A rebuilt layer's shift of levels depends on the structure that its search ended in, which all the methods share. In 76 such layers a second search moved it by a mean 22% (0.24 eV) in r²SCAN+rVV10, and by up to 2 eV, with a change of sign. It moved 78 plain overlayers' shifts by a mean 4%, and seven of those by 0.05 to 0.5 eV.", "lowest_structure_in_r²SCAN+rVV10": "Back bonds broken in the cell, besides those of the atoms that were exchanged: 6 (4 of them to the starting surface's bridging OH, NHₓ or F). Added atoms that lie beneath a neighbour: 2. Atoms other than H, N, O, S and halogens that lie over 1.2 Å from the starting places that they best match: 1 Ge (up to 6.8 Å; 1 lifted by over 1.5 Å, and at most 3.1). New bonds among the surface's own atoms: 2 Ge–O and 1 Ge–F.", "reaction_energies_eV (negative is downhill)": [{"reaction": "O(surface) + 2 HF(g) → 2 F(surface) + H₂O(g)", "mean_from_the_starting_surface": {"r²SCAN+rVV10": -0.54, "RPBE": -0.47, "rev-vdW-DF2": -0.42, "HSE06": -0.44}, "methods_on_its_sign": "they agree", "mean_from_2_to_3_in_the_cell": {"r²SCAN+rVV10": -0.74, "RPBE": -0.5, "rev-vdW-DF2": -0.58, "HSE06": -0.56}}, {"reaction": "O(surface) + F₂(g) → 2 F(surface) + 1/2 O₂(g)", "mean_from_the_starting_surface": {"r²SCAN+rVV10": -3.68, "RPBE": -3.5, "rev-vdW-DF2": -3.42, "HSE06": -3.64}, "methods_on_its_sign": "they agree"}], "taking_off_an_atom": {"about": "The energy to take one atom of the surface into the gas, alone or with ligands from within 5 Å. PET-MAD-S ranked up to 12 unlike atoms that have enough within that reach, mostly with only their own and the nearest others, and DFT relaxed what the easiest of those left behind. That had no further search, so each value is an upper bound on its reaction's energy in this cell. A lone atom was taken from a modified site. Bonds and moves are net changes, since a like atom can drop into the hole. Only these products were tried.", "from_this_surface": [{"leaves_as": "GeF₄(g)", "its_unpaired_electrons_in_r²SCAN+rVV10": 0, "energy_eV": {"r²SCAN+rVV10": 1.51, "RPBE": 0.07, "rev-vdW-DF2": 1.08, "HSE06": 0.79}, "methods_on_the_sign": "they agree", "bonds_cut": {"Ge–O": 1, "Ge–F": 1}, "its_ligands": "It had 3 of its 4 ligands, and took 1 from other atoms.", "atoms_tried": 5, "largest_move_of_the_rest_Å": 0.24}]}, "the_modified_layer": {"about": "All in r²SCAN+rVV10, as means over each group. For the surface's own atoms, two numbers are the values before and after the modification. Bonds are judged by distance. A back bond joins two of the starting surface's atoms, other than H and terminal groups, and counts as broken once it's 25% longer or another atom has gone into it. ICOHP (more negative for a stronger covalent bond, and not a bond energy) and the bond order ICOBI come from our DFT code's own, still provisional projection, and compare only between bonds of the same elements. Bader's charges are left out where their basins are in doubt. Löwdin's depend on the projection, and show only trends. The starting surface already has atoms like the added ones, so which count as added, here and in the structure, goes only by matching their places, and differs from the net change. That also counts any contact that has only slipped across our limit for a bond, with hardly a move.", "added_atoms": [{"atoms": "2 F, bonded to 1 Ge", "height_over_those_Å": 0.58, "Bader_charge_e": -0.66, "Löwdin_charge_e": -0.42, "F–Ge": {"length_Å": 1.678, "ICOHP_eV": -8.29, "ICOBI": 0.76}}, {"atoms": "2 F, bonded to 2 Ge, with at least one of those over 0.6 Å above it", "height_over_those_Å": 0.31, "Bader_charge_e": -0.75, "Löwdin_charge_e": -0.43, "F–Ge": {"length_Å": 1.902, "range_Å": [1.87, 1.93], "ICOHP_eV": -4.66, "ICOBI": 0.37}}, {"atoms": "2 F, bonded to 2 Ge", "height_over_those_Å": -0.14, "Bader_charge_e": -0.73, "Löwdin_charge_e": -0.41, "F–Ge": {"length_Å": 1.91, "ICOHP_eV": -4.51, "ICOBI": 0.37}}], "net_change_in_the_count_of_F_atoms, by_their_bonds_to_atoms_other_than_H": {"F with 1": 5, "F with 2": 1}, "lowest_and_highest_added_atom_over_the_starting_top_Å": [-3.1, 1.94], "mean_distance_to_the_nearest_like_added_atom_Å": {"F": 2.72}, "the_surface's_atoms": [{"atoms": "8 Ge, bonded to 1 F of the added atoms", "rise_Å": 0.01, "Bader_charge_e": [2.64, 2.66], "change_of_Löwdin_charge_e": 0.04, "back_bonds_an_atom": {"before": 5.5, "kept": 4.5, "broken": 0.2, "lost_in_the_exchange": 0.8}, "kept_back_bonds": {"to": "F, O", "length_Å": [1.897, 1.88], "ICOHP_eV": [-5.55, -5.81], "ICOBI": [0.504, 0.527]}}, {"atoms": "1 lifted Ge, bonded to 2 F of the added atoms", "rise_Å": 3.08, "Bader_charge_e": [2.65, 2.69], "change_of_Löwdin_charge_e": 0.27, "back_bonds_an_atom": {"before": 6.0, "kept": 1.0, "broken": 2.0, "lost_in_the_exchange": 3.0, "new": {"F": 1.0}}, "kept_back_bonds": {"to": "O", "length_Å": [1.863, 1.801], "ICOHP_eV": [-6.38, -6.89], "ICOBI": [0.59, 0.647]}}], "broken_back_bonds_in_the_cell": 6}, "levels_eV": {"about": "The edges are the highest filled and lowest empty levels on the mesh, from the vacuum over the top face. The whole slab's are often states of its untreated back, so the upper half's take only levels with a third or more of their weight above about the starting slab's middle, and can jump by 1 eV or more as a level crosses that share. They are a thin slab's, which may be surface states, and aren't the bulk's ionisation energy or electron affinity.", "edges": {"r²SCAN+rVV10": {"before": {"whole_slab": [-9.72, -6.94], "upper_half": [-9.72, -6.94]}, "after": {"whole_slab": [-9.76, -6.91], "upper_half": [-9.76, -6.91]}}, "HSE06": {"before": {"whole_slab": [-10.74, -6.68], "upper_half": [-10.74, -6.68]}, "after": {"whole_slab": [-10.8, -6.66], "upper_half": [-10.8, -6.66]}}}, "rise_of_the_vacuum_level_over_the_held_atoms'_potential": {"r²SCAN+rVV10": 0.04, "RPBE": 0.02, "rev-vdW-DF2": 0.01, "HSE06": 0.05}}, "other_structures": {"others_that_r²SCAN+rVV10_relaxed_to_within_0.01_to_0.2_eV_a_cell": 0, "some_with_other_sites_or_bonds (which needn't be the next lowest)": [{"r²SCAN+rVV10_energy_above_this_one_eV_a_cell": 0.28, "added_atoms": "3 F bonded to 1 Ge; 2 F bonded to 2 Ge, with at least one of those over 0.6 Å above it; 1 F bonded to 2 Ge. Broken bonds of the surface's own: 3."}]}, "structure": {"about": "Relaxed in r²SCAN+rVV10, in Cartesian Å, and without its 84 deepest atoms.", "cell": [[10.619, 0.0, 0.0], [3.333, 10.083, 0.0], [0.0, 0.0, 32.0]], "added": ["F 1.71 2.66 16.93", "F 4.16 1.53 16.50", "F 7.02 7.46 13.11", "F 9.27 4.31 13.10", "F 9.33 6.75 11.90", "F 6.94 5.02 11.90"], "others": ["F 5.11 10.04 16.49", "Ge 2.52 1.42 16.14", "F 2.83 5.87 14.97", "F 6.48 0.83 14.97", "F 8.83 2.56 14.96", "F 5.21 7.57 14.96", "F 7.41 9.27 14.96", "F 11.07 4.19 14.95", "F 9.50 6.87 14.48", "F 6.78 4.90 14.47", "F 4.61 3.34 14.37", "O 2.33 1.68 14.37", "F 11.68 8.44 14.36", "F 13.94 10.08 14.32", "Ge 8.80 2.47 13.26", "Ge 5.10 7.58 13.26", "Ge 2.83 5.88 13.25", "Ge 6.48 0.84 13.25", "Ge 11.17 4.18 13.25", "Ge 7.48 9.30 13.24", "Ge 10.41 7.53 13.21", "Ge 5.86 4.24 13.20", "O 3.24 7.74 13.15", "O 8.37 0.65 13.14", "O 2.41 4.04 13.14", "O 4.60 1.03 13.13", "O 10.69 2.35 13.13", "O 9.34 9.08 13.13", "O 5.58 9.41 13.13", "O 6.94 2.68 13.12", "O 11.55 6.03 13.12", "O 4.72 5.74 13.11", "Ge 1.17 0.85 13.08", "Ge 3.50 2.53 13.08", "Ge 12.77 9.23 13.04", "O 4.69 3.39 11.96", "O 11.58 8.37 11.95", "O 2.33 1.69 11.92", "O 10.62 0.00 11.91", "O 5.16 7.57 11.30", "O 8.80 2.52 11.30", "O 11.12 4.20 11.30", "O 7.47 9.24 11.30", "O 2.83 5.89 11.29", "O 6.48 0.84 11.29", "Ge 9.96 3.36 10.11", "Ge 6.31 8.41 10.11", "Ge 7.64 1.68 10.11", "Ge 3.99 6.72 10.11", "Ge 1.67 5.04 10.11", "Ge 5.31 0.00 10.10", "O 8.84 4.91 10.07", "O 7.44 6.85 10.07", "O 2.87 8.26 10.05", "O 2.79 3.50 10.05", "O 4.20 1.55 10.05", "O 8.75 0.13 10.05", "O 6.53 3.23 10.04", "O 5.12 5.19 10.04", "O 11.16 6.58 10.04", "O 9.75 8.53 10.04", "O 5.20 9.95 10.03", "O 11.08 1.82 10.03", "Ge 4.66 3.37 10.03", "Ge 11.62 8.40 10.02", "Ge 13.95 10.08 10.00", "Ge 2.33 1.68 10.00", "Ge 9.30 6.72 9.96", "Ge 6.98 5.04 9.96"]}, "run_times": ["r²SCAN+rVV10 relaxation of the starting surface in our DFT code, with other functionals' single points (156 atoms): 746 s on 16 vCPUs (AMD EPYC).", "r²SCAN+rVV10 relaxations of a gas in our DFT code, with other functionals' single points, 5 runs (2 to 5 atoms): 71 to 1,851 s each on 8 vCPUs (AMD EPYC).", "relaxations with the treatment undone, on the learned potential PET-MAD-S (1.6): 140 s on 16 vCPUs (AMD EPYC 9755).", "HSE06 single points in our DFT code, from r²SCAN+rVV10's states, 2 runs (156 to 159 atoms): 59 to 86 s each on one H100.", "basin hopping on the learned potentials PET-MAD-XS and PET-MAD-S (1.6), 3 runs (159 atoms): 2,830 to 4,798 s each on 16 vCPUs (AMD EPYC, Intel Xeon).", "random changes to structures, with no calculation, 2 runs: 10 to 16 s each on 4 vCPUs (Intel Xeon).", "relaxations with a learned potential, and not DFT, 4 runs (159 atoms): 3 to 39 s each on one shared H100.", "r²SCAN+rVV10 relaxations of a coverage's candidates in our DFT code, with other functionals' single points, 2 runs (159 atoms): 1,091 to 6,819 s each on 16 vCPUs (AMD EPYC 9755, Intel Xeon).", "r²SCAN+rVV10 relaxations of the surfaces that products leave behind, in our DFT code, with other functionals' single points (154 atoms): 816 s on 16 vCPUs (Intel Xeon 6975P-C)."]}